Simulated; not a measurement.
{"formula": "K2Tc3S6", "space_group": "C2/c", "property": "electric field gradients and quadrupole couplings", "method": {"name": "r²SCAN", "program": "dft", "known_error": "In our tests on 74 crystals, 83 quadrupole couplings of various elements lay typically 10% from the measured ones, and within 25% four times in five, though small ones can be far off."}, "notes": ["The gradients are for atoms at rest. Vzz is the tensor's principal value of largest size. A coupling is the size of eQVzz/h, for the isotope's tabulated quadrupole moment Q (Stone, IAEA, INDC(NDS)-0833, 2021). A site's number counts its element's sites in the structure's order.", "The remaining notes are on the crystal's structure and ground state.", "The gap in r²SCAN is typically 20 to 30% too narrow, by our tests."], "caution": "Some of these results are doubtful; see the notes after them.", "structure": {"cell": {"a": 16.531, "b": 9.76, "c": 11.903, "beta": 91.49}, "sites": [["K", "4e", 0, 0.1055, 0.25], ["K", "4e", 0, 0.7137, 0.25], ["K", "8f", 0.1165, 0.2585, 0.0202], ["Tc", "8f", 0.1571, 0.3467, 0.4747], ["Tc", "8f", 0.2079, 0.1067, 0.4164], ["Tc", "8f", 0.2076, 0.1765, 0.6285], ["S", "8f", 0.0296, 0.471, 0.4261], ["S", "8f", 0.0842, 0.1392, 0.5187], ["S", "8f", 0.1481, 0.0849, 0.8033], ["S", "8f", 0.1645, 0.2772, 0.2829], ["S", "8f", 0.1644, 0.4057, 0.6684], ["S", "8f", 0.2428, 0.4618, 0.9334]], "relaxed_in": "r²SCAN", "starting_structure": "a calculated one from the Materials Project"}, "values": {"sites": {"K1": {"Vzz_1e21_V_per_m2": 3.18, "asymmetry": 0.95, "Vzz_axis": "at 85° to its shortest bond (to S)", "isotope": "39K", "quadrupole_coupling_size_MHz": 4.63, "highest_NQR_line_MHz": 2.64}, "K2": {"Vzz_1e21_V_per_m2": 1.36, "asymmetry": 0.13, "Vzz_axis": "along c", "isotope": "39K", "quadrupole_coupling_size_MHz": 1.98, "highest_NQR_line_MHz": 0.992}, "K3": {"Vzz_1e21_V_per_m2": -1.62, "asymmetry": 0.83, "Vzz_axis": "at 87° to its shortest bond (to S)", "isotope": "39K", "quadrupole_coupling_size_MHz": 2.37, "highest_NQR_line_MHz": 1.31}, "Tc1": {"Vzz_1e21_V_per_m2": 3.25, "asymmetry": 0.24, "isotope": "99Tc", "quadrupole_coupling_size_MHz": 10.2, "highest_NQR_line_MHz": 1.68}, "Tc2": {"Vzz_1e21_V_per_m2": -3.0, "asymmetry": 0.85, "isotope": "99Tc", "quadrupole_coupling_size_MHz": 9.35, "highest_NQR_line_MHz": 1.46}, "Tc3": {"Vzz_1e21_V_per_m2": 3.15, "asymmetry": 0.67, "isotope": "99Tc", "quadrupole_coupling_size_MHz": 9.84, "highest_NQR_line_MHz": 1.58}, "S1": {"Vzz_1e21_V_per_m2": 24.1, "asymmetry": 0.62, "isotope": "33S", "quadrupole_coupling_size_MHz": 40.4, "highest_NQR_line_MHz": 21.5}, "S2": {"Vzz_1e21_V_per_m2": 1.3, "asymmetry": 0.33, "isotope": "33S", "quadrupole_coupling_size_MHz": 2.19, "highest_NQR_line_MHz": 1.11}, "S3": {"Vzz_1e21_V_per_m2": 11.4, "asymmetry": 1.0, "isotope": "33S", "quadrupole_coupling_size_MHz": 19.1, "highest_NQR_line_MHz": 11.0}, "S4": {"Vzz_1e21_V_per_m2": 1.19, "asymmetry": 0.87, "isotope": "33S", "quadrupole_coupling_size_MHz": 1.99, "highest_NQR_line_MHz": 1.12}, "S5": {"Vzz_1e21_V_per_m2": 1.37, "asymmetry": 0.22, "isotope": "33S", "quadrupole_coupling_size_MHz": 2.29, "highest_NQR_line_MHz": 1.16}, "S6": {"Vzz_1e21_V_per_m2": 0.91, "asymmetry": 0.44, "isotope": "33S", "quadrupole_coupling_size_MHz": 1.53, "highest_NQR_line_MHz": 0.788}}}, "ground_state": {"method": "r²SCAN", "program": "dft", "energy_above_hull_meV_per_atom": 0, "magnetic_order": "none"}, "notes_on_the_results": {"notes": ["Where the asymmetry is near 1, Vzz's sign and axis say little."]}, "run_times": {"this_property": ["r²SCAN single point with electric field gradients (44 atoms, 48 k-points): 53 s on 16 vCPUs (AMD EPYC)."]}}